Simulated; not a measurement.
{"formula": "NiTiWO6", "space_group": "P-31c", "property": "magnetic ordering temperature, exchange couplings and magnons", "method": {"name": "r²SCAN+U (U = 2.4 eV on Ni, 1.4 eV on Ti and 3 eV on W) fit to collinear orders' energies, with a classical Monte Carlo", "program": "The DFT code and UppASD 6.0.2", "known_error": "On oxides and fluorides with a U it was mostly too low, and came within a quarter of the measured ordering temperature for 7 of 9 in our first test but only 1 of 11 in a second, where it gave 0.1 to 2 times the measured one, and it was far too high for a ferromagnetic iodide."}, "notes": ["These values belong to the calculated collinear order, which may well not be the real one, and another order would have others.", "The couplings are from the energies of collinear orders, with the relaxed crystal held. 11 runs were made, in cells of up to 36 atoms. The k-meshes have 24 to 75 points.", "The model leaves out anisotropy, which can hold a collinear order against a small gain.", "The Curie–Weiss temperature is much rougher than an ordering temperature, and can have the wrong sign where couplings compete.", "A coupling's neighbours are the number of such pairs that an atom of its first site has, on average.", "With the same couplings, quantum spins S would have mean-field and Curie–Weiss temperatures (S + 1)/S times as large as these classical ones.", "With a U the couplings and magnons may still be too strong. Classical spins order too low, which can hide that in the temperature.", "The values leave out spin–orbit coupling.", "The remaining notes are on the crystal's structure and ground state.", "In our tests on oxides of divalent Mn or Ni, the gap in r²SCAN with a U was mostly too narrow, by up to 1.8 eV.", "r²SCAN+U can choose the wrong magnetic order, or give one to a crystal that really has none."], "caution": "Some of these results are doubtful; see the notes after them.", "structure": {"cell": {"a": 5.035, "c": 8.81}, "sites": [["Ni", "2b", 0, 0, 0], ["Ti", "2c", "1/3", "2/3", 0.25], ["W", "2d", "2/3", "1/3", 0.25], ["O", "12i", 0.0061, 0.3534, 0.6326]], "relaxed_in": "r²SCAN+U (U = 2.4 eV on Ni, 1.4 eV on Ti and 3 eV on W)", "starting_structure": "a calculated one from the Alexandria database"}, "values": {"neel_temperature_K": null, "mean_field_temperature_K": null, "curie_weiss_temperature_K": -25, "model_keeps_the_order": false, "magnon_bandwidth_meV": null, "mean_spins_with_what_they_induce_μB": {"Ni": 2.0}, "chief_couplings": [{"pair": "Ni–Ni", "distance_Å": 4.41, "neighbours": 2, "spins": "opposed", "J_meV": -0.04}, {"pair": "Ni–Ni", "distance_Å": 5.04, "neighbours": 6, "spins": "parallel", "J_meV": -0.17}, {"pair": "Ni–Ni", "distance_Å": 6.69, "neighbours": 6, "spins": "opposed", "J_meV": -0.87}, {"pair": "Ni–Ni", "distance_Å": 8.81, "neighbours": 2, "spins": "parallel", "J_meV": -0.02}]}, "ground_state": {"method": "r²SCAN+U", "program": "dft", "energy_above_hull_meV_per_atom": 91, "magnetic_order": "antiferromagnetic"}, "notes_on_the_results": {"notes": ["They are fitted to E = −Σ J e·e over pairs of unit vectors, so a positive J favours parallel spins. There are 4 couplings, out to 8.8 Å, which take in those of longer bonds. The fit has no separate term for 2 bonds within that reach, the shortest at 6.69 Å, so their couplings are either missing or taken in by others. The fit misses the energies by 0.02 meV per spin, where those energies span 5.3 meV per spin.", "All of one atom's couplings add up to: Ni +4.25 meV. In such a sum each counts as positive where it favours this order. In the model, parallel spins lie 5.3 meV per spin above this order, with the structure held.", "Cooled in UppASD, the model ends in a spiral or canted state, 0.73 meV per spin below this order. That gain is 25.6% of the cooled state's energy. In that state the Ni–Ni pairs at 4.41 Å that are opposed in this order have a mean cosine of +0.50, and the Ni–Ni pairs at 5.04 Å that are parallel in this order have a mean cosine of −0.50.", "In a classical Monte Carlo (UppASD) the cooled state orders at 17 K, against 22 K in mean field. Since that state isn't the collinear order that was calculated, neither of its temperatures is given as a value."]}, "run_times": {"this_property": ["r²SCAN+U single point, 2 runs (18 atoms, 75 k-points, spin-polarised): 14 to 19 s each on 4 vCPUs (AMD EPYC).", "r²SCAN+U single point, 9 runs (36 atoms, spin-polarised): from 11 s to 25 s (both of those: 24 k-points) on 16 vCPUs (AMD EPYC), summing to 2.5 min.", "UppASD, classical Heisenberg Monte Carlo temperature scan with the model's ground state (2 spins and 16 couplings per cell, supercells of some thousands of spins): 28 s on 16 vCPUs (AMD EPYC).", "Together these used 49 vCPU-minutes."]}}